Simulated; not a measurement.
{"formula": "SrBi2Ta2O9", "space_group": "Cmc2_1", "property": "point defect", "of": {"defect": "Bi on Ta's site"}, "method": {"name": "HSE06 supercell at one k-point, with the atoms relaxed from where r²SCAN left them after a search in PBEsol, and corrected for its size, with r²SCAN's changes of energy in a larger supercell of 252 atoms", "program": "VASP 6.6.1, with our DFT code for the band gap and the permittivities, and pydefect 0.10.1 for the correction", "known_error": "This sort of defect wasn't checked systematically, but donors' levels deeper than 0.1 eV were 0.3 eV from measured ones on average, and anion vacancies' 0.5 eV; those tests had no larger supercell and no relaxation in the hybrid."}, "notes": ["Charges from +2 to −2 were calculated, in a supercell of 112 atoms whose images lie 11.1 Å apart. There, at one mean-value k-point, away from Γ, VASP relaxed 45 defect structures with PBEsol, and then, with r²SCAN, the best at each charge that the defect held. A relaxation stops, often at its first step in the second functional, once it is predicted to gain under 4 meV more in the first or 8 meV in the second, and that gain is counted. One that runs out of steps may have up to 50 meV left. The size correction (after Kumagai and Oba) uses a static permittivity of 66 to 86 by axis.", "An electron that might trap itself beside it wasn't sought."], "caution": "Some of these results are doubtful; see the notes after them.", "values": {"stable_charges": null, "transition_levels": null}, "structure": {"cell": {"a": 25.136, "b": 5.553, "c": 5.558}, "sites": [["Sr", "4a", 0, 0.2479, 0], ["Bi", "8b", 0.1999, 0.2819, 0.0865], ["Ta", "8b", 0.0833, 0.2521, 0.4971], ["O", "4a", 0, 0.2068, 0.4828], ["O", "8b", 0.0675, 0.491, 0.7453], ["O", "8b", 0.0836, 0.0132, 0.2252], ["O", "8b", 0.1567, 0.317, 0.4772], ["O", "8b", 0.2502, 0.0203, 0.2954]], "relaxed_in": "r²SCAN", "starting_structure": "a measured one from the Crystallography Open Database"}, "ground_state": {"method": "r²SCAN", "program": "our DFT code", "energy_above_hull_meV_per_atom": 0, "magnetic_order": "none"}, "notes_on_the_results": {"notes": ["VASP then relaxed the perfect cell and six of the defect's structures in HSE06, on the same lattice. The perfect cell's atoms moved by up to 0.05 Å, which gained 0.14 eV, and the defect's structures were given the same moves beforehand. The valence-band top is the perfect cell's highest level, moved by r²SCAN's step from its k-point to the true top. The gap of 3.77 eV is HSE06's by our DFT code on r²SCAN's structure, plus the 0.02 eV by which relaxing widened it at the cell's k-point. These values leave out spin–orbit coupling, which narrows the ground state's gap by 0.02 eV.", "With r²SCAN, VASP also relaxed the states that are stable or nearly so in a larger supercell, of 252 atoms whose images lie 15.1 Å apart, and corrected them likewise. That changed their energies by 0.00 eV at +1, 0.00 eV at 0, +0.02 eV at −1 and +0.01 eV at −2. HSE06 wasn't run in that cell, and its energies at those charges are given the same changes.", "Its levels in HSE06 aren't settled, since the study in r²SCAN, with self-interaction taken out, traps a hole on it, and the hybrid binds it less than that study does, and by under 0.6 eV if at all, starting from a structure from that study.", "Counting from the valence-band top, the study from r²SCAN's energies, in HSE06's gap of 3.75 eV on r²SCAN's structure, has (+1/0) at 0.65 eV; (0/−2) at 2.25 eV. That study's energy at a charge of +1 isn't plain r²SCAN's, whose self-interaction tends to spread a carrier. The trapped hole's energy is taken from its orbital, as calculated in the same structure without that carrier. Not all of that study's levels are settled.", "These further numbers aren't settled. By HSE06's own states, at +2, +1, 0, −1 and −2, (+2/+1) lies 0.05 eV above the valence-band top, (+1/0) lies 0.25 eV above the valence-band top and (0/−2) lies 1.57 eV below the conduction-band bottom.", "The remaining notes are on the crystal's structure and ground state.", "Without spin–orbit coupling, a wide gap in r²SCAN of an oxide of Bi is typically within about 10% of the measured edge of absorption."]}, "run_times": {"this_property": ["Our DFT code, r²SCAN single point (28 atoms, 36 k-points): 13 s on 4 vCPUs (AMD EPYC).", "Our DFT code, HSE06 single point with band energies (28 atoms, 36 k-points, bands at 3 k-points): 3.7 min on 16 vCPUs (AMD EPYC).", "Our DFT code, r²SCAN single point with band energies (28 atoms, 72 k-points, bands at 4 k-points): 10 s on 16 vCPUs (AMD EPYC).", "Our DFT code, r²SCAN DFPT Γ-point phonons, permittivity and Born charges with their ground state (28 atoms, 48 k-points, further k-points of its own for the field's response): 2.9 min on 16 vCPUs (AMD EPYC).", "pydefect, finite-size charge corrections, 60 runs: 2 to 7 s each on 4 vCPUs, summing to 2.8 min.", "Its runs, timed or not, include those on the perfect crystal, and the semilocal search for the defect's structures."]}}